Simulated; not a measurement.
{"formula": "LaTe3", "space_group": "Cmcm", "property": "sound speeds, the Debye temperature, and rough estimates of the thermal conductivity", "method": {"name": "Christoffel's equation for sound, starting from the crystal as relaxed in revTPSS", "program": "VASP 6.6.1", "run_in": "revTPSS", "by_quantity": ["Debye temperature, longitudinal speed of sound, transverse speed of sound: revTPSS, from the elastic constants"], "in_general": "The elastic constants, from strained cells in the ground state's own method, give the speeds and the Debye temperature. Cahill's model gives the conductivity of a glass, and Slack's formula a rough one for the crystal, with no scattering calculated and the anharmonicity guessed from Poisson's ratio. In our test on 51 measured crystals, with r²SCAN's elastic constants, Slack's was typically off by a factor of 2.6, either way. The ground state's own program gives the stresses. Our own scripts fit the elastic constants to them, and apply the published formulas.", "caveats": ["revTPSS has no long-range dispersion forces, so any speed that rests on contacts between neutral layers, chains or molecules is unsure."]}, "notes": ["revTPSS has no long-range dispersion forces, so any speed that rests on contacts between neutral layers, chains or molecules is unsure."], "caution": "Some of these results are doubtful; see the notes after them.", "structure": {"cell": {"a": 4.395, "b": 26.544, "c": 4.396}, "sites": [["La", "4c", 0, 0.169, 0.25], ["Te", "4c", 0, 0.2957, 0.25], ["Te", "4c", 0, 0.5711, 0.25], ["Te", "4c", 0, 0.929, 0.25]], "relaxed_in": "revTPSS", "starting_structure": "a calculated one from the Materials Project"}, "values": {"longitudinal_sound_speed_of_a_polycrystal_in_km/s": 3.04, "shear_sound_speed_of_a_polycrystal_in_km/s": 1.8, "Debye_mean_of_the_sound_speeds_in_km/s": 1.88, "highest_sound_speed_in_any_direction_in_km/s": 4.3, "lowest_sound_speed_in_any_direction_in_km/s": 1.44, "acoustic_impedance_of_a_polycrystal_in_MRayl": 20.5, "Debye_temperature_from_the_elastic_constants_in_K": 177, "least_lattice_thermal_conductivity_at_300_K_by_Cahill's_model_in_W/(m_K)": 0.36, "lattice_thermal_conductivity_at_300_K_by_Slack's_formula_in_W/(m_K)": null}, "notes_on_the_results": {"notes": ["Sound, from the elastic constants by VASP's revTPSS: in a polycrystal 3.04 km/s lengthwise and 1.80 in shear, from a bulk modulus of 33.1 GPa, a shear modulus of 22.0 GPa and a density of 6.76 g/cm³. Its acoustic impedance is 20.5 MRayl.", "The three waves' speeds in km/s are 3.68, 2.74 and 1.44 along a; 2.21, 1.44 and 1.44 along b. Over all directions they range from 1.44 to 4.30.", "Debye temperature: 177 K, from a mean speed of 1.88 km/s, which is over the single crystal's directions and weights the slowest waves most.", "Cahill's model gives 0.36 W/(m K) at 300 K for the conductivity that its lattice would have as a glass, which is roughly the least that it could have.", "In revTPSS it is a metal, whose electrons carry and scatter heat, so Slack's estimate is left out.", "A strain moves atoms by up to 0.10 Å, so a constant may depend on the strain's size."]}, "run_times": {"this_calculation": ["The learned potential PET-OMat, finite-difference Hessian to precondition DFT's relaxation, 7 runs (8 atoms): 7 to 13 s each on 4 vCPUs, summing to 80 s.", "VASP, revTPSS relaxation in a fixed cell for the elastic constants, 7 runs (8 atoms, 16×16×16 k-mesh, 3 steps): 34 min to 2.7 h each on 32 vCPUs (AMD EPYC), summing to 9.1 h.", "VASP, revTPSS single point for the elastic constants (8 atoms, 16×16×16 k-mesh): 49 min on 16 vCPUs (AMD EPYC).", "Together these used 305 vCPU-hours."]}}